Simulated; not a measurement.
{"material": "amorphous SiO₂/largely crystalline HfO₂ with an oxide layer of 50% Nb and 50% Ta", "family": "dipole layers between amorphous silica and largely crystalline hafnia", "design": {"dopant": "Nb", "codopant": "Ta", "share": 50}, "added_cations_1e14_per_cm2": {"Nb": 3.63, "Ta": 3.63}, "method": "Learned potentials made this structure. NEP89 quenched the two films, and PET-MAD relaxed them, and then, with every mass set to 25 u, melted the middle of the stack at 5000 K, held it at 3200 K for 4.5 ps, cooled it to 1400 K in 9 ps and then to 100 K, and relaxed it. r²SCAN at 500 eV (PAW, Γ point, dipole correction) then relaxed it for up to 12 steps, towards 0.12 eV/Å. Atoms tagged 0 stayed where the potentials put them, and those tagged 2 moved as one body. The undoped stacks' and crystalline oxides' values were calculated beforehand in the DFT code, with the same PAW files. A threshold shift is the vacuum step of a blank, which is the same stack with a layer of HfO₂, less this stack's.", "check_against_measurements": "This method missed its check: for six elements, differences between mean shifts were 0.32 V off, where 0.25 was allowed and predicting no change gives 0.44. That supports a large change's direction, and not its size. The other quantities are unchecked. No measured shift was compared for Nb.", "limits": "There is no silicon channel, gate metal or fixed charge, and the layer was put at the interface by hand. The potentials have no explicit long-range electrostatics. PET-MAD's energies favour large dipoles more than r²SCAN's do, so it probably exaggerates differences between layers. The slab's free faces can set its gap. The melt's height is fixed by an assumed volume for each oxide, which the added thickness mostly repeats.", "note": "This is one small glass. Its step scatters from glass to glass by 0.6 to 1.2 V, depending on the layer, so only the mean of many is a prediction. A state's shares are as the DFT code divides it among the atoms, and another division would give other shares.", "zero_of_the_shifts": "The blank only adds HfO₂ to HfO₂, which should shift nothing, yet its vacuum step lies 0.26 ± 0.05 V from that of the stack with no layer, for an unknown cause. So the zero of these shifts is unsure by about that much, and those from the blank were mostly more negative than the measured ones. This layer's mean shift is negative from the blank and positive from the stack with no layer, so the calculation doesn't show which way it moves a threshold.", "threshold_shift_of_all_cells_V": {"mean": -0.201, "standard_error": 0.067, "cells": 128, "mean_from_the_stack_with_no_layer": 0.063}, "r2SCAN": {"vacuum_step_hafnia_less_silica_eV": -0.953, "slab_gap_eV": 3.473, "highest_filled_state_shares": {"O": 0.95, "Si": 0.0, "Hf": 0.04, "Ta": 0.0, "Nb": 0.0}, "lowest_empty_state_shares": {"O": 0.35, "Si": 0.0, "Hf": 0.06, "Ta": 0.09, "Nb": 0.5}, "threshold_shift_V": -0.342, "largest_force_left_eV_per_angstrom": 0.104, "dopants": {"Nb": {"effective_coordination_number": 4.67, "oxygen_bond_angstrom": 1.919, "share_of_its_oxygens_on_Si": 0.25, "share_of_its_oxygens_on_Hf": 0.65}, "Ta": {"effective_coordination_number": 4.95, "oxygen_bond_angstrom": 1.93, "share_of_its_oxygens_on_Si": 0.33, "share_of_its_oxygens_on_Hf": 0.39}}, "Si_O_Si_bridges": 42, "oxygens_on_one_Si": 12, "O_O_bonds": 0}, "structure_from_the_learned_potentials": {"cell_angstrom": [10.5, 10.5, 30.0], "elements": "O O Si O O O O Si O O O Si O O O Si O Si Si O O O O O O O Si O Si Si O O O Si O O Si O Si O Si O O O O Si O O Si O Si O O O O Si O O Si O O Si Si O O Si Si O Si Si O O O O Hf O O O O O O O O O Hf Hf O Hf Hf O O Hf O Hf O O O Hf O Hf Hf O O O O O O Hf Hf O O O Hf Hf O O Hf O Hf O O Hf O O O Hf O O O O Hf Hf O Hf O O O Hf O O O O Hf Hf O Ta O Nb O O O Ta O O Ta Nb O O O O O O O O O Nb O O Nb O O Ta", "tags": "1000100110000110010010110010011010101111100110011111001110000100111100112212111222122212111221121121212122212211121212112222122111122211211121211111111111111111111111111111", "positions_angstrom": [[6.509, 9.256, 9.967], [10.329, 9.98, 5.591], [3.38, 1.358, 6.294], [6.757, 5.049, 8.488], [0.735, 9.552, 10.147], [6.169, 8.656, 5.791], [4.841, 9.188, 7.973], [3.199, 8.318, 13.237], [10.498, 7.774, 14.526], [3.032, 5.545, 5.366], [8.821, 7.913, 5.667], [7.364, 7.682, 6.335], [7.902, 3.769, 6.519], [8.287, 7.462, 10.557], [3.011, 2.34, 10.436], [0.332, 0.782, 6.41], [10.494, 8.426, 7.7], [4.108, 2.098, 9.31], [10.331, 9.633, 8.789], [9.469, 2.91, 8.515], [9.034, 4.036, 10.89], [4.723, 3.605, 9.116], [4.678, 6.041, 9.969], [4.928, 0.757, 9.797], [10.488, 4.592, 6.811], [1.016, 7.548, 5.4], [10.135, 3.553, 9.824], [3.54, 8.05, 6.029], [9.413, 3.357, 6.955], [4.588, 7.223, 11.08], [9.899, 1.964, 20.588], [0.295, 0.471, 8.013], [0.4, 2.338, 10.526], [10.304, 8.426, 6.069], [3.623, 7.006, 12.357], [1.853, 0.997, 5.974], [0.971, 9.887, 11.719], [6.022, 7.261, 11.778], [4.469, 7.225, 16.991], [7.552, 2.98, 12.96], [1.745, 2.257, 11.384], [9.912, 2.078, 6.087], [6.963, 6.157, 6.031], [6.42, 4.29, 10.997], [0.731, 4.668, 9.29], [3.625, 4.202, 6.132], [1.872, 6.428, 7.532], [1.928, 8.821, 12.398], [7.774, 8.488, 9.386], [4.117, 8.644, 10.405], [5.664, 4.773, 9.664], [1.661, 0.809, 12.078], [3.558, 1.579, 7.901], [3.666, 2.724, 5.443], [7.862, 2.322, 15.546], [5.033, 9.66, 9.508], [2.674, 7.852, 14.681], [4.324, 0.111, 5.827], [2.386, 6.914, 6.048], [5.187, 4.408, 6.5], [7.48, 7.823, 7.934], [7.58, 7.122, 12.006], [4.714, 9.126, 6.372], [2.556, 3.998, 7.356], [10.06, 9.803, 12.539], [7.771, 4.192, 11.892], [6.729, 2.528, 14.318], [5.799, 1.188, 14.271], [6.7, 4.818, 6.877], [1.29, 4.928, 7.768], [7.991, 5.662, 12.56], [8.807, 9.705, 9.22], [6.388, 5.725, 24.569], [1.138, 8.479, 22.809], [1.789, 1.285, 17.088], [1.129, 5.751, 22.618], [1.815, 3.499, 12.422], [2.961, 4.657, 21.007], [8.134, 2.021, 18.675], [4.642, 8.481, 22.797], [4.64, 0.506, 22.612], [6.388, 0.475, 24.565], [1.808, 10.408, 18.659], [2.885, 5.726, 24.563], [9.89, 9.599, 23.106], [8.136, 1.762, 24.202], [5.048, 8.415, 16.085], [8.136, 7.011, 24.199], [1.102, 0.727, 20.491], [6.493, 1.777, 20.703], [0.804, 7.854, 19.227], [4.638, 1.764, 24.196], [4.636, 3.23, 22.807], [4.623, 0.687, 20.523], [4.583, 4.615, 18.987], [9.887, 8.164, 24.634], [6.455, 7.091, 20.698], [8.269, 0.708, 20.466], [6.385, 8.166, 24.621], [4.676, 5.913, 20.474], [4.637, 7.016, 24.191], [4.596, 5.771, 16.308], [6.385, 2.916, 24.63], [8.114, 4.642, 19.142], [1.133, 3.227, 22.806], [9.885, 5.722, 24.569], [8.143, 8.476, 22.809], [8.172, 0.369, 16.943], [9.883, 4.346, 23.099], [9.884, 2.914, 24.627], [5.958, 3.198, 17.243], [9.83, 4.594, 20.966], [6.489, 8.61, 19.319], [2.884, 4.347, 23.099], [3.05, 2.996, 17.243], [2.891, 8.165, 24.62], [2.774, 8.689, 19.146], [9.891, 0.473, 24.578], [9.902, 3.484, 19.211], [9.858, 3.863, 17.138], [2.885, 2.915, 24.626], [2.89, 9.598, 23.095], [8.143, 0.5, 22.621], [4.639, 5.751, 22.614], [0.753, 8.854, 16.814], [1.136, 1.762, 24.198], [2.892, 0.474, 24.563], [2.976, 7.11, 20.415], [6.466, 9.788, 20.951], [8.16, 7.319, 18.847], [2.911, 3.366, 19.383], [6.388, 4.347, 23.101], [8.134, 3.222, 22.806], [1.134, 7.013, 24.198], [4.66, 9.672, 19.102], [10.161, 1.146, 16.842], [8.135, 5.75, 22.617], [1.065, 6.164, 20.539], [4.605, 2.121, 19.166], [2.796, 9.802, 20.949], [1.133, 0.504, 22.617], [9.942, 9.985, 20.949], [6.394, 9.599, 23.096], [6.391, 3.222, 19.256], [2.804, 1.868, 20.804], [1.696, 3.823, 14.285], [6.35, 4.57, 20.948], [9.243, 9.096, 14.076], [3.379, 0.372, 16.08], [9.673, 6.987, 20.883], [8.667, 0.133, 14.827], [1.319, 7.3, 15.851], [5.864, 3.808, 14.752], [1.643, 5.445, 15.217], [4.921, 10.239, 15.307], [4.612, 3.896, 16.243], [10.16, 3.851, 14.256], [1.14, 4.754, 19.15], [8.708, 8.887, 16.563], [3.432, 3.372, 14.728], [2.875, 7.474, 17.327], [8.049, 9.932, 18.82], [7.873, 8.186, 13.205], [1.157, 2.254, 18.829], [5.111, 7.223, 18.507], [9.718, 2.8, 15.722], [1.181, 2.254, 15.312], [6.259, 0.122, 16.621], [8.17, 6.003, 20.522], [10.283, 6.506, 16.989], [4.338, 9.415, 13.605], [9.774, 7.982, 17.896]]}, "structure_after_r2SCAN": {"cell_angstrom": [10.5, 10.5, 30.0], "elements": "O O Si O O O O Si O O O Si O O O Si O Si Si O O O O O O O Si O Si Si O O O Si O O Si O Si O Si O O O O Si O O Si O Si O O O O Si O O Si O O Si Si O O Si Si O Si Si O O O O Hf O O O O O O O O O Hf Hf O Hf Hf O O Hf O Hf O O O Hf O Hf Hf O O O O O O Hf Hf O O O Hf Hf O O Hf O Hf O O Hf O O O Hf O O O O Hf Hf O Hf O O O Hf O O O O Hf Hf O Ta O Nb O O O Ta O O Ta Nb O O O O O O O O O Nb O O Nb O O Ta", "tags": "1000100110000110010010110010011010101111100110011111001110000100111100112212111222122212111221121121212122212211121212112222122111122211211121211111111111111111111111111111", "positions_angstrom": [[6.514, 9.266, 9.959], [10.329, 9.98, 5.591], [3.38, 1.358, 6.294], [6.757, 5.049, 8.488], [0.72, 9.563, 10.154], [6.169, 8.656, 5.791], [4.841, 9.188, 7.973], [3.248, 8.346, 13.172], [10.567, 7.796, 14.467], [3.032, 5.545, 5.366], [8.821, 7.913, 5.667], [7.364, 7.682, 6.335], [7.902, 3.769, 6.519], [8.292, 7.456, 10.539], [2.968, 2.326, 10.378], [0.332, 0.782, 6.41], [10.494, 8.426, 7.7], [4.108, 2.099, 9.303], [10.331, 9.633, 8.789], [9.469, 2.91, 8.515], [9.019, 4.093, 10.84], [4.723, 3.605, 9.116], [4.68, 6.055, 9.931], [4.936, 0.767, 9.791], [10.488, 4.592, 6.811], [1.016, 7.548, 5.4], [10.132, 3.567, 9.817], [3.54, 8.05, 6.029], [9.413, 3.357, 6.955], [4.592, 7.227, 11.051], [9.926, 1.965, 20.474], [0.295, 0.471, 8.013], [0.359, 2.347, 10.546], [10.304, 8.426, 6.069], [3.634, 6.998, 12.328], [1.853, 0.997, 5.974], [0.964, 9.901, 11.728], [6.03, 7.258, 11.74], [4.55, 7.235, 16.878], [7.591, 2.969, 12.894], [1.73, 2.27, 11.361], [9.912, 2.078, 6.087], [6.963, 6.157, 6.031], [6.404, 4.304, 10.992], [0.742, 4.665, 9.287], [3.625, 4.202, 6.132], [1.872, 6.428, 7.532], [1.973, 8.853, 12.353], [7.775, 8.493, 9.381], [4.118, 8.655, 10.397], [5.658, 4.78, 9.656], [1.652, 0.832, 12.072], [3.558, 1.579, 7.901], [3.666, 2.724, 5.443], [7.898, 2.365, 15.464], [5.037, 9.668, 9.506], [2.748, 7.916, 14.633], [4.324, 0.111, 5.827], [2.386, 6.914, 6.048], [5.187, 4.408, 6.5], [7.48, 7.823, 7.934], [7.585, 7.116, 11.986], [4.714, 9.126, 6.372], [2.556, 3.998, 7.356], [10.084, 9.807, 12.584], [7.772, 4.208, 11.858], [6.754, 2.558, 14.254], [5.802, 1.238, 14.208], [6.7, 4.818, 6.877], [1.29, 4.928, 7.768], [7.983, 5.66, 12.552], [8.804, 9.71, 9.208], [6.424, 5.715, 24.449], [1.174, 8.469, 22.688], [1.807, 1.292, 16.976], [1.166, 5.741, 22.497], [1.855, 3.54, 12.352], [2.999, 4.664, 20.878], [8.182, 2.02, 18.545], [4.678, 8.471, 22.676], [4.676, 0.496, 22.491], [6.424, 0.465, 24.444], [1.851, 10.431, 18.555], [2.922, 5.716, 24.443], [9.927, 9.589, 22.986], [8.172, 1.752, 24.081], [5.131, 8.43, 15.975], [8.173, 7.001, 24.078], [1.134, 0.738, 20.38], [6.536, 1.767, 20.571], [0.852, 7.848, 19.139], [4.674, 1.754, 24.075], [4.673, 3.22, 22.686], [4.656, 0.674, 20.406], [4.613, 4.611, 18.832], [9.924, 8.154, 24.513], [6.514, 7.081, 20.596], [8.309, 0.694, 20.345], [6.422, 8.156, 24.5], [4.735, 5.899, 20.342], [4.674, 7.006, 24.07], [4.655, 5.794, 16.17], [6.422, 2.906, 24.51], [8.15, 4.644, 19.03], [1.17, 3.217, 22.685], [9.921, 5.712, 24.449], [8.18, 8.466, 22.688], [8.187, 0.408, 16.828], [9.919, 4.336, 22.978], [9.92, 2.904, 24.506], [5.973, 3.134, 17.119], [9.859, 4.583, 20.847], [6.543, 8.598, 19.212], [2.92, 4.337, 22.978], [3.085, 2.99, 17.134], [2.927, 8.156, 24.5], [2.804, 8.706, 19.034], [9.927, 0.464, 24.457], [9.936, 3.483, 19.1], [9.91, 3.885, 17.027], [2.921, 2.905, 24.505], [2.927, 9.588, 22.974], [8.179, 0.49, 22.5], [4.675, 5.741, 22.493], [0.835, 8.883, 16.759], [1.172, 1.752, 24.077], [2.928, 0.464, 24.442], [3.046, 7.112, 20.274], [6.511, 9.778, 20.831], [8.239, 7.335, 18.757], [2.945, 3.359, 19.269], [6.424, 4.337, 22.98], [8.17, 3.213, 22.686], [1.171, 7.003, 24.077], [4.697, 9.642, 18.999], [10.191, 1.152, 16.674], [8.171, 5.74, 22.496], [1.147, 6.154, 20.429], [4.636, 2.111, 19.065], [2.828, 9.802, 20.832], [1.169, 0.494, 22.496], [9.977, 9.977, 20.811], [6.43, 9.589, 22.975], [6.423, 3.205, 19.131], [2.832, 1.873, 20.692], [1.765, 3.876, 14.213], [6.364, 4.549, 20.816], [9.215, 9.09, 14.108], [3.398, 0.357, 15.984], [9.74, 6.969, 20.788], [8.536, 0.154, 14.711], [1.385, 7.332, 15.767], [5.902, 3.853, 14.666], [1.742, 5.479, 15.183], [4.955, 10.257, 15.214], [4.645, 3.915, 16.161], [10.222, 3.922, 14.165], [1.177, 4.758, 19.038], [8.815, 8.914, 16.405], [3.495, 3.388, 14.635], [2.962, 7.49, 17.239], [8.075, 9.93, 18.684], [7.896, 8.168, 13.183], [1.181, 2.259, 18.708], [5.239, 7.19, 18.366], [9.763, 2.846, 15.602], [1.23, 2.306, 15.212], [6.272, 0.15, 16.547], [8.234, 6.004, 20.412], [10.347, 6.536, 16.926], [4.411, 9.429, 13.494], [9.846, 8.015, 17.815]]}, "run_times": ["melt and quench of 2 cells with the learned potential PET-MAD, 64 runs (172 atoms): 2,566 to 5,999 s each on 4 vCPUs (AMD EPYC, Intel Xeon).", "r²SCAN relaxation, 128 runs (172 atoms): 135 to 1,030 s each on 16 vCPUs (AMD EPYC, Intel Xeon).", "HSE06 single point, 4 runs (172 atoms): 442 to 1,088 s each on 16 vCPUs (AMD EPYC, Intel Xeon)."]}